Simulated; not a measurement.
{"formula": "Sc5Ir2Sn4", "space_group": "Pbam", "property": "Mössbauer parameters", "of": {"nucleus": "193Ir"}, "method": {"name": "r²SCAN", "program": "dft", "known_error": "These runs use the DFT code's usual PAW data, as the ground state did."}, "notes": ["The hyperfine field rests on the calculated magnetic order, leaves out its orbital and dipolar parts, which can be as large, and isn't given as a value. It has hardly been tested at this nucleus, and may be several times off.", "Spin–orbit coupling is left out, which can move the gradients at and beside Ir and Sn. In our tests it moved some heavy elements' by next to nothing, and Bi's in Bi₂Se₃ by over half.", "The gradients are those of the magnetic state, whose order, uneven filling of the orbitals or slight distortion can give a site a gradient or an asymmetry that the structure's symmetry forbids.", "The remaining notes are on the crystal's structure and ground state.", "r²SCAN can give a metal moments that are too large, or that the real one lacks, and can choose the wrong order."], "caution": "The crystal's structure or ground state is in some doubt; see the notes after the results.", "structure": {"cell": {"a": 7.706, "b": 17.344, "c": 3.378}, "sites": [["Sc", "2a", 0, 0, 0], ["Sc", "4g", 0.1286, 0.418, 0], ["Sc", "4g", 0.24, 0.2189, 0], ["Ir", "4h", 0.031, 0.3071, 0.5], ["Sn", "4h", 0.0855, 0.8467, 0.5], ["Sn", "4h", 0.2008, 0.5667, 0.5]], "relaxed_in": "r²SCAN", "starting_structure": "a guess, made by putting other elements into another crystal's structure, and relaxing or resizing it with learned potentials"}, "values": {"sites": {"Ir": {"isomer_shift_mm_per_s": 0.96, "quadrupole_splitting_mm_per_s": 4.1, "Vzz_1e21_V_per_m2": 26.4, "asymmetry": 0.17, "Vzz_axis": "along c", "contact_hyperfine_field_T": null}}}, "ground_state": {"method": "r²SCAN", "program": "dft", "energy_above_hull_meV_per_atom": 8, "magnetic_order": "antiferromagnetic", "kind_of_order_is_decided_in_this_method": false}, "notes_on_the_results": {"notes": ["The parameters are for atoms at rest. Velocities are for the γ ray of 73 keV. The splitting has the sign of eQVzz, for the ground level's tabulated quadrupole moment Q of +751 mb (Stone, IAEA, INDC(NDS)-0833, 2021).", "At Ir the calculation gives a contact hyperfine field of size 0.5 T.", "By Löwdin's projections in the DFT code, Ir's d orbitals hold 8.17 electrons, and dxy + dx²−y² − (dxz + dyz)/2 − dz² is +0.04, with z along the axis of Vzz. These counts move charge from anions to cations, so they compare only between sites with like neighbours, and to about 0.03 electron. A positive imbalance makes Vzz more positive, but uneven p orbitals, which aren't counted, often outweigh it.", "The isomer shift is against Ir metal, from the density at the nucleus by a straight line that is fitted to the measured shifts of 7 sites. So few sites make the known error itself unsure, and five of them are complex ions, which we calculated in salts of our own choice.", "The remaining notes are on the crystal's structure and ground state.", "The magnetic order is undecided, since the lowest states are too close to rank with confidence."]}, "run_times": {"this_property": ["r²SCAN single point with electric field gradients (22 atoms, 420 k-points, spin-polarised): 9.4 min on 16 vCPUs (Intel Xeon).", "r²SCAN single point with electric field gradients on a coarser k-mesh as a check (22 atoms, 200 k-points, spin-polarised): 3.4 min on 16 vCPUs (Intel Xeon).", "r²SCAN single point (22 atoms, 200 k-points, spin-polarised): 5.2 min on 16 vCPUs (Intel Xeon).", "Together these used 4.8 vCPU-hours."]}}